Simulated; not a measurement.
{"formula": "HfFe2P2", "space_group": "P-3m1", "property": "magnetic moments under pressure", "method": {"name": "r²SCAN, from cells of slightly less and more volume with the shape and atoms relaxed, at 0 K", "program": "dft", "known_error": "In our tests of r²SCAN on three strongly magnetic metals, the net moment's fall with pressure was within 12% of the measured one in two of them, but three times too small in YFe₂, and in 29 crystals whose d ln m/d ln V was 1 or more, another meta-GGA found no magnetic order in half, and typically differed by a factor of two in the rest."}, "notes": ["The values leave out spin–orbit coupling.", "The remaining notes are on the crystal's structure and ground state.", "r²SCAN puts the magnetic metals Cr, Fe and Co too low in energy beside many of their compounds, so one that has been made can seem unstable, most of all where that element is among its competing phases.", "r²SCAN can give a metal moments that are too large, or that the real one lacks, and can choose the wrong order."], "caution": "The crystal's structure or ground state is in some doubt; see the notes after the results.", "structure": {"cell": {"a": 3.748, "c": 5.943}, "sites": [["Hf", "1a", 0, 0, 0], ["Fe", "2d", "1/3", "2/3", 0.3519], ["P", "2d", "1/3", "2/3", 0.7348]], "relaxed_in": "r²SCAN", "starting_structure": "a calculated one from the Alexandria database"}, "values": {"log_moment_slope_with_log_volume": 2.51, "hydrostatic_bulk_modulus_GPa": 127}, "ground_state": {"method": "r²SCAN", "program": "dft", "energy_above_hull_meV_per_atom": 58, "magnetic_order": "antiferromagnetic"}, "notes_on_the_results": {"notes": ["With 2% less and more volume (steps of 0.02 in ln V), and the shape and atoms relaxed, in the same magnetic order, the pressure changes by +2.62 and −2.47 GPa, which is a bulk modulus of 127 GPa. Each 1% of volume changes a by 0.37% and c by 0.26%.", "The integral of the spin density's size, which is 0.92 μB per atom, changes by −5.32% when squeezed and by +4.73% when stretched, so d ln m/d ln V is 2.51.", "The remaining notes are on the crystal's structure and ground state.", "In its magnetic order, a distortion strains the crystal by up to 0.5%, which is averaged out in the structure that is given."]}, "run_times": {"this_property": ["r²SCAN relaxation in a fixed cell, 7 runs (10 atoms, 648 k-points, spin-polarised): from 53 s (3 steps) to 84 s (4 steps) on 16 vCPUs (Intel Xeon), summing to 7.8 min."]}}